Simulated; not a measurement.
{"formula": "LiSrGdSe3", "space_group": "C2/m", "property": "orbital make-up of the electronic states", "method": {"name": "r²SCAN+rVV10, with Löwdin's projections of the states", "program": "our DFT code", "known_error": "In our tests on 61 crystals, our DFT code and VASP agreed within 0.05 eV on a centre and 1 point on a share nine times in ten, but another choice of orbitals often changes a share by 10 to 60% of itself, and typically moves a centre by 0.1 eV, or by 0.3 for an early metal's d and 0.7 for a metal's p."}, "notes": ["Our DFT code projects the states on free atoms' orbitals, made orthogonal by Löwdin's method, and our own script averages over energy, so counts and shares are approximate.", "A shell's centre is the mean energy of the middle 80% of its filled states, over all its element's atoms, and its marks are the means around their 10% and 90% points. Its count includes its share of the bonds, so a formally empty shell has one too.", "r²SCAN puts Gd's filled 4f states about 3 eV too high, and its empty ones too low.", "Energies are from the valence-band top, and states are counted down to −12 eV, or −17 for Gd 5d and Se 4p. A shell may have gaps between its marks, so its centre is a mean and needn't be a level. Weight in a distant band can pull a mark far out, and the centre too.", "The shares of the highest filled and the lowest empty state are means over any states that are degenerate with them. Those within 0.3 eV can differ, since a flatter band nearby can outweigh that state.", "The rest of the states lies in shells that aren't named, such as most elements' outer s, or in no orbital, as between the atoms. Most metals' empty p shells aren't projected on, so their neighbours' counts and shares take in part of that weight.", "The empty d shell of Sr is projected on for the shares, and not for the counts.", "The d shells of Sr and Gd are wide enough to take in part of the neighbours' states, so their weight in the filled states can be too high.", "These states are calculated without spin–orbit coupling, which would split Gd 4f and Se 4p.", "The remaining notes are on the crystal's structure and ground state.", "The gap in r²SCAN+rVV10 is typically 20 to 30% too narrow, by our tests.", "r²SCAN+rVV10 can choose the wrong magnetic order, or give one to a crystal that really has none."], "structure": {"cell": {"a": 17.749, "b": 4.133, "c": 8.638, "beta": 104.27}, "sites": [["Li", "4i", 0.0022, 0, 0.7005], ["Sr", "4i", 0.3667, 0, 0.9344], ["Gd", "4i", 0.3339, 0, 0.4105], ["Se", "2a", 0, 0, 0], ["Se", "2d", 0, 0.5, 0.5], ["Se", "4i", 0.1666, 0, 0.3559], ["Se", "4i", 0.1762, 0, 0.8209]], "relaxed_in": "r²SCAN+rVV10", "starting_structure": "a calculated one from the Open Quantum Materials Database"}, "values": {"filled_shells": {"Gd 5d": {"electrons_per_atom": 1.9, "centre_eV": null, "lower_mark_eV": null, "upper_mark_eV": -1.2}, "Gd 4f": {"electrons_per_atom": 7.1, "centre_eV": -4.51, "lower_mark_eV": -4.5, "upper_mark_eV": -4.5}, "Se 4p": {"electrons_per_atom": 5.0, "centre_eV": -1.73, "lower_mark_eV": -3.0, "upper_mark_eV": -0.5}}, "shares_within_0.3_eV_of_the_valence_band_top_percent": {"Se 4p": 88, "Sr 4d": 6, "Gd 5d": 3, "Gd 4f": 1, "the rest": 2}, "shares_within_0.3_eV_of_the_conduction_band_bottom_percent": {"Gd 5d": 59, "Sr 4d": 26, "Se 4p": 7, "Gd 4f": 2, "the rest": 6}, "shares_of_the_highest_filled_state_percent": {"Se 4p": 86, "Sr 4d": 6, "Gd 4f": 4, "Gd 5d": 2, "the rest": 1}, "shares_of_the_lowest_empty_state_percent": {"Gd 5d": 60, "Sr 4d": 31, "Se 4p": 3, "Gd 4f": 1, "the rest": 6}}, "ground_state": {"method": "r²SCAN+rVV10", "program": "our DFT code", "energy_above_hull_meV_per_atom": 10, "magnetic_order": "antiferromagnetic"}, "notes_on_the_results": {"notes": ["Part of Gd 5d lies far down, among the s bands, which pull its lower mark down to −11.4 eV, and can pull its centre too, which comes out at −3.12 eV, so neither is given as a value."]}, "run_times": {"this_property": ["Our DFT code, r²SCAN+rVV10 single point with density of states, 2 runs (12 atoms, 108 k-points, 1,372-point k-mesh for the density of states, spin-polarised): 8.1 to 11 min each on 16 vCPUs (Intel Xeon).", "Of these, the runs added for the analysis of the shells (methods run: r²SCAN+rVV10) used 2.1 vCPU-hours.", "Of these, the runs added for the analysis of the band edges (methods run: r²SCAN+rVV10) used 3.0 vCPU-hours.", "A calculation may also rest on runs that weren't added for it."]}}